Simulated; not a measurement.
{"formula": "Pt2SnS3", "space_group": "P-3m1", "property": "band gap", "method": {"name": "HSE06, without phonons or spin–orbit coupling, but for the values that name the coupling", "program": "dft", "known_error": "In our tests HSE06 closed several narrow gaps, of up to 0.3 eV, and an optical one of 0.75 eV. A zero can also be false where the real crystal has a lower symmetry."}, "notes": ["The calculation keeps the crystal's symmetry, so it could miss a gap that needs orbitals or charges to order, or atoms to pair."], "values": {"band_gap_eV": 0.0, "band_gap_with_spin_orbit_eV": 0.0}, "structure": {"cell": {"a": 7.315, "c": 5.058}, "sites": [["Pt", "1a", 0, 0, 0], ["Pt", "3e", 0.5, 0, 0], ["Sn", "2d", "1/3", "2/3", 0.3734], ["S", "6i", 0.1741, 0.8259, 0.7706]], "relaxed_in": "r²SCAN", "starting_structure": "a calculated one from the Alexandria database"}, "ground_state": {"method": "r²SCAN", "program": "dft", "energy_above_hull_meV_per_atom": 143, "band_gap_eV": 0.0, "band_gap_with_spin_orbit_eV": 0.0, "magnetic_order": "none"}, "notes_on_the_results": {"notes": ["When HSE06 is made self-consistent with spin–orbit coupling, there is still no gap."]}, "run_times": {"this_property": ["HSE06 single point with band energies (12 atoms, 72 k-points, bands at 6 k-points): 29 s on 16 vCPUs (Intel Xeon).", "HSE06 single point (12 atoms, 72 k-points): 31 s on 16 vCPUs (Intel Xeon).", "r²SCAN+SOC single point with band energies (12 atoms, 144 k-points, with a search for the band edges over many further k-points): 17 s on 16 vCPUs (Intel Xeon).", "HSE06+SOC single point with band energies (12 atoms, 72 k-points, bands at 2 k-points): 4.5 min on 32 vCPUs (Intel Xeon).", "Together these used 2.7 vCPU-hours."]}}